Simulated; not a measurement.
{"formula": "GeF2", "space_group": "Pnma", "property": "effective masses", "method": {"name": "r²SCAN+rVV10 without spin–orbit coupling or phonons, as the bare bands' conductivity masses, averaged over each edge's carriers at 300 K", "program": "The DFT code and BoltzTraP2 26.3.1", "known_error": "We have no test on bands as narrow as its holes', whose masses depend strongly on the functional, and whose real carriers often hop as small polarons, while in our tests the electrons' masses of 12 semiconductors were 8% off HSE06's."}, "notes": ["A carrier's mass is the harmonic mean over directions.", "The distance to the next band is the least at one k-point, among the states within 0.1 eV of the edge.", "Coordinates of k are in the reciprocal axes of the conventional cell.", "The remaining notes are on the crystal's structure and ground state.", "The gap of a halide in r²SCAN+rVV10 is typically 25 to 35% too narrow, by our tests."], "caution": "The crystal's structure or ground state is in some doubt; see the notes after the results.", "values": {"electron_mass_mₑ": 0.98, "electron_masses_by_direction_mₑ": {"along b": 0.73, "along c": 0.89, "along a": 1.7}, "electron_density_of_states_mass_mₑ": 1.7, "effective_density_of_conduction_states_at_300_K_per_cm3": 5.3e+19, "conduction_bottom_at": "near k = (0, 0.32, 0)", "distance_to_the_next_conduction_band_eV": 0.32, "hole_mass_mₑ": 4.9, "hole_masses_by_direction_mₑ": {"along b": 3.3, "along a": 4.9, "along c": 9.9}, "hole_density_of_states_mass_mₑ": 8.8, "effective_density_of_valence_states_at_300_K_per_cm3": 6.6e+20, "valence_top_at": "Γ", "distance_to_the_next_valence_band_eV": 0.0}, "structure": {"cell": {"a": 8.271, "b": 5.224, "c": 4.285}, "sites": [["Ge", "4c", 0.1131, 0.25, 0.2612], ["F", "4a", 0, 0, 0], ["F", "4c", 0.2781, 0.25, 0.9819]], "relaxed_in": "r²SCAN+rVV10", "starting_structure": "a calculated one from the Materials Project"}, "ground_state": {"method": "r²SCAN+rVV10", "program": "dft", "energy_above_hull_meV_per_atom": 28, "magnetic_order": "none"}, "notes_on_the_results": {"notes": ["The remaining notes are on the crystal's structure and ground state.", "Another structure of this formula, a measured one (COD 1528938) in space group P2_12_12_1, lies 7 meV per atom below the crystal."]}, "run_times": {"this_property": ["r²SCAN+rVV10 single point with band energies, 6 runs (12 atoms, 48 k-points): from 3 s (bands at 70 k-points) to 12 s (bands at 320 k-points) on 16 vCPUs (AMD EPYC), summing to 46 s.", "r²SCAN+rVV10 single point with band energies (12 atoms, 48 k-points, bands at 1 k-point): 8 s on 4 vCPUs (AMD EPYC).", "BoltzTraP2, band interpolation and Boltzmann transport (12 atoms, 6 bands, 628 irreducible k-points): 37 s on 4 vCPUs (AMD EPYC).", "Together these used 15 vCPU-minutes."]}}